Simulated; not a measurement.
{"material": "Two layers of PtSSe (S–Pt–Se from the bottom), parallel", "series": ["One layer on PtSSe (S–Pt–Se from the bottom), parallel, on a common lattice: the upper layer changes", "PtSSe (S–Pt–Se from the bottom) on one layer, parallel, on a common lattice: the lower layer changes"], "method": "Plane-wave PAW DFT in VASP, with static nuclei and a dipole correction, for a free-standing stack. It's relaxed in r²SCAN+rVV10 at 400 eV and 12×12 k-points, and again in each of rev-vdW-DF2, optB86b-vdW and LDA, on that method's own lattice. The lattice is the lone layer's. HSE06-D3(BJ) gives single points on the r²SCAN+rVV10 structures, at 350 eV and 9×9 k-points. Levels are generalised Kohn–Sham ones, on the mesh and the lines of symmetry, or for HSE06 on its mesh and at the main method's edges and valleys. Spin–orbit coupling is left out unless it's named, and starts with spin were tried in r²SCAN+rVV10. Each layer's type of structure is assumed, and it may never have been made in that form. The whole upper layer is shifted along the cell's long diagonal, and at each shift only its mean place in the plane is held. Each stacking keeps its symmetry, which in the hollows is threefold. Barriers and stresses are read from a Fourier series through those energies and slopes. Real bilayers switch by moving their walls, so the barrier gives no coercive field. The FFT grids are set by hand, so that compared runs share them, and VASP warns wherever one is under its accurate size.", "definitions": "In the eclipsed stacking the facing anions lie over each other, and the hollow ones are a third and two thirds of the cell's long diagonal from it. A stacking's letters are its planes' sites from the bottom, with capitals for the anions and a space between layers. Two layers are parallel if the sites run the same way from the first plane of each to its second. The binding energy is against the layers alone on the same lattice, per area of one interface, and a spacing is between the facing planes of atoms. The potential's step is the electrostatic potential in the vacuum above less that below, and so is positive where the dipole points up. An electron's vacuum level is that much higher below than above. The polarisation is the dipole per area, which is ε₀ times the step. The moved electrons are those that cross the middle of a gap as the layers are put together.", "known_errors": ["Against measurements, r²SCAN+rVV10's mean absolute error, as a share of their mean, is 16% for the steps of BN's and four dichalcogenides' parallel stacks of 2 to 6 layers (chiefly Wang et al., arXiv:2108.07659, and Cao et al., arXiv:2407.20303; 14 values, mostly too low; 18% in changes between like cases, with 13 of 16 the right way; mark met); 2.8% for a BN bilayer's steps up to 1.7 GPa (arXiv:2609.30491; 5 values, mostly too high; 13% in changes between like cases, with 10 of 10 the right way; mark met); 6% for the splittings at K between the layers of WSe₂ (2 values; 36% in changes between like cases, with 1 of 1 the right way; mark met); 7% for bilayers' shear modes (10 values, mostly too low; 29% in changes between like cases, with 4 of 4 the right way; mark met); 6% for their breathing modes (7 values, mostly too low; 48% in changes between like cases, with 5 of 5 the right way; mark met); 51% for a shear wall's width in WS₂ (Weston et al., arXiv:1911.12664, who don't define it; 1 value, too high; mark missed); 0.3% for hexagonal layers' lattice constants, against their bulk crystals' (11 values, mostly too high; 2.2% in changes between like cases, with 53 of 53 the right way; mark met); 1.6% for the distances between layers' middles, against their bulk crystals' (13 values, mostly too high; 3.4% in changes between like cases, with 67 of 67 the right way; mark met). The marks are our own, and were set beforehand.", "Barriers and binding energies weren't checked against measurements. In an early sample of these bilayers, the bridge's energy differs from the RPA's by 6% (40 cases, and 30% at worst) in r²SCAN+rVV10, and by 77% (40 cases, mostly above, and 124% at worst) in HSE06-D3(BJ). Neither the RPA nor HSE06-D3(BJ) has its own spacings, on which that energy depends steeply.", "The LDA has no long-range dispersion. Its binding energies in an early sample of bilayers differ from r²SCAN+rVV10's by 34% (144 cases, mostly below, and 50% at worst).", "In an early sample, Quantum ESPRESSO differs from VASP by 7% (47 cases, mostly below, and at worst −9.9 against +1.9 mV) in the step, and 11% (56 cases, mostly below, and 18% at worst) in the bridge's energy. Each such percentage is the sum of the differences' sizes over the sum of the values'. A later case can differ by more than the sample's worst.", "A Janus layer's own step differs between the codes through Quantum ESPRESSO's potentials, which were made for PBE. In one MoSSe layer its step is 11% under VASP's with PseudoDojo's and 5% over with SG15's, while harder potentials move VASP's by under 2%.", "Band edges and gaps weren't checked against measurements. These methods' gaps, HSE06's included, are usually under a free layer's quasiparticle gap."], "layers_from_the_bottom": [{"layer": "PtSSe (S–Pt–Se from the bottom)", "structure": "octahedral (T)", "r²SCAN+rVV10": {"own_lattice_constant_A": 3.607, "strain_percent": 0.0, "size_of_its_own_step_V": 0.737}}], "symmetry": "The two hollow stackings aren't related by symmetry, so they can differ in energy, and their dipoles needn't be opposite.", "lattice_constant_A": {"r²SCAN+rVV10": 3.607, "rev-vdW-DF2": 3.628, "optB86b-vdW": 3.625, "LDA": 3.596}, "binding_energy_in_the_lower_hollow_meV_per_A2": {"r²SCAN+rVV10": 20.39, "LDA": 20.99}, "stackings": {"first hollow": {"sites": "AbC AbC", "spacing_A": {"r²SCAN+rVV10": 2.804, "rev-vdW-DF2": 2.533, "optB86b-vdW": 2.553, "LDA": 2.264}, "potential's_step_mV": {"r²SCAN+rVV10": 1209.7, "rev-vdW-DF2": 1100.8, "optB86b-vdW": 1112.8, "LDA": 1019.7, "HSE06-D3(BJ)": 1358.1}, "upward_force_left_on_the_upper_layer_eV_per_A_per_cell": {"HSE06-D3(BJ)": -0.152}, "electrons_moved_up_1e12_per_cm2": {"r²SCAN+rVV10": [8.23]}, "shear_mode_of_rigid_layers_per_cm": {"r²SCAN+rVV10": 21.5, "rev-vdW-DF2": 28.1, "optB86b-vdW": 27.5, "LDA": 37.2}, "breathing_mode_of_rigid_layers_per_cm": {"r²SCAN+rVV10": 23.2, "rev-vdW-DF2": 27.0, "optB86b-vdW": 26.2, "LDA": 37.2}, "gap_eV": {"r²SCAN+rVV10": 0.868, "rev-vdW-DF2": 0.466, "rev-vdW-DF2 with spin–orbit coupling": 0.439, "optB86b-vdW": 0.49, "LDA": 0.241, "HSE06": 1.294}, "valence_and_conduction_edges_against_the_vacuum_above_eV": {"r²SCAN+rVV10": [-5.092, -4.224], "rev-vdW-DF2": [-4.923, -4.457], "rev-vdW-DF2 with spin–orbit coupling": [-4.901, -4.462], "optB86b-vdW": [-4.885, -4.395], "LDA": [-4.757, -4.516], "HSE06": [-5.235, -3.941]}, "their_places": {"r²SCAN+rVV10": ["0.23 of the way from Γ to K, with 54% and 46% on the layers from the bottom", "K, with 13% and 87% on the layers from the bottom"], "rev-vdW-DF2 with spin–orbit coupling": ["0.21 of the way from Γ to K, with 52% and 48% on the layers from the bottom", "0.97 of the way from Γ to K, with 18% and 82% on the layers from the bottom"], "HSE06": ["0.23 of the way from Γ to K, with 56% and 44% on the layers from the bottom", "0.50 of the way from Γ to M, with 22% and 78% on the layers from the bottom"]}}, "second hollow": {"sites": "AbC BcA", "energy_over_the_first_hollow_meV_per_cell": {"r²SCAN+rVV10": 20.14, "optB86b-vdW": 49.15, "LDA": 100.31, "HSE06-D3(BJ)": 67.51}, "spacing_A": {"r²SCAN+rVV10": 3.101, "rev-vdW-DF2": 3.013, "optB86b-vdW": 3.017, "LDA": 2.915}, "potential's_step_mV": {"r²SCAN+rVV10": 1287.6, "rev-vdW-DF2": 1207.1, "optB86b-vdW": 1220.1, "LDA": 1142.7, "HSE06-D3(BJ)": 1428.8}, "upward_force_left_on_the_upper_layer_eV_per_A_per_cell": {"HSE06-D3(BJ)": -0.129}, "electrons_moved_up_1e12_per_cm2": {"r²SCAN+rVV10": [5.29]}, "shear_mode_of_rigid_layers_per_cm": {"r²SCAN+rVV10": 13.4, "rev-vdW-DF2": 12.6, "optB86b-vdW": 12.7, "LDA": 12.2}, "breathing_mode_of_rigid_layers_per_cm": {"r²SCAN+rVV10": 27.6, "rev-vdW-DF2": 28.5, "optB86b-vdW": 28.3, "LDA": 29.9}, "gap_eV": {"r²SCAN+rVV10": 1.041, "rev-vdW-DF2": 0.809, "rev-vdW-DF2 with spin–orbit coupling": 0.73, "optB86b-vdW": 0.824, "LDA": 0.74, "HSE06": 1.506}, "valence_and_conduction_edges_against_the_vacuum_above_eV": {"r²SCAN+rVV10": [-5.256, -4.215], "rev-vdW-DF2": [-5.178, -4.369], "rev-vdW-DF2 with spin–orbit coupling": [-5.133, -4.404], "optB86b-vdW": [-5.132, -4.307], "LDA": [-5.123, -4.383], "HSE06": [-5.427, -3.921]}, "their_places": {"r²SCAN+rVV10": ["0.25 of the way from Γ to K, with 60% and 40% on the layers from the bottom", "0.75 of the way from Γ to K, with 11% and 89% on the layers from the bottom"], "rev-vdW-DF2 with spin–orbit coupling": ["0.25 of the way from Γ to K, with 61% and 39% on the layers from the bottom", "0.75 of the way from Γ to K, with 14% and 86% on the layers from the bottom"], "HSE06": ["0.25 of the way from Γ to K, with 60% and 40% on the layers from the bottom", "0.73 of the way from Γ to K, with 10% and 90% on the layers from the bottom"]}}, "bridge": {"sites": "midway between the hollows", "energy_over_the_first_hollow_meV_per_cell": {"r²SCAN+rVV10": 32.76, "LDA": 101.33, "HSE06-D3(BJ)": 77.94}, "spacing_A": {"r²SCAN+rVV10": 3.126, "LDA": 2.854}, "potential's_step_mV": {"r²SCAN+rVV10": 1278.0, "LDA": 1116.8, "HSE06-D3(BJ)": 1421.3}, "upward_force_left_on_the_upper_layer_eV_per_A_per_cell": {"HSE06-D3(BJ)": -0.128}}, "eclipsed": {"sites": "AbC CaB", "energy_over_the_first_hollow_meV_per_cell": {"r²SCAN+rVV10": 103.57, "optB86b-vdW": 132.8, "LDA": 175.56, "HSE06-D3(BJ)": 208.25}, "spacing_A": {"r²SCAN+rVV10": 3.749, "rev-vdW-DF2": 3.642, "optB86b-vdW": 3.641, "LDA": 3.59}, "potential's_step_mV": {"r²SCAN+rVV10": 1367.3, "rev-vdW-DF2": 1287.1, "optB86b-vdW": 1301.6, "LDA": 1234.2, "HSE06-D3(BJ)": 1497.4}, "upward_force_left_on_the_upper_layer_eV_per_A_per_cell": {"HSE06-D3(BJ)": -0.102}}}, "sliding_between_the_hollows": {"change_in_the_step_from_the_first_to_the_second_mV": {"r²SCAN+rVV10": 78.0, "rev-vdW-DF2": 106.3, "optB86b-vdW": 107.3, "LDA": 123.0, "HSE06-D3(BJ)": 70.7}, "half_the_change_in_polarisation_pC_per_m": {"r²SCAN+rVV10": 0.345, "rev-vdW-DF2": 0.47, "optB86b-vdW": 0.475, "LDA": 0.544, "HSE06-D3(BJ)": 0.313}, "methods_agree_on_that_change's_sign": "yes", "methods_agree_on_the_lower_hollow": "yes", "barrier_from_the_lower_hollow_meV_per_cell": {"r²SCAN+rVV10": 32.97, "LDA": 105.52}, "barrier_from_the_lower_hollow_meV_per_A2": {"r²SCAN+rVV10": 2.927, "LDA": 9.421}, "barrier_from_the_higher_hollow_meV_per_cell": {"r²SCAN+rVV10": 12.84, "LDA": 5.21}, "largest_shear_stress_out_of_the_lower_hollow_MPa": {"r²SCAN+rVV10": 712.0, "optB86b-vdW": 1155.0, "LDA": 2246.0}}, "r²SCAN+rVV10_along_the_long_diagonal": {"shift_from_the_eclipsed_stacking_A": [0.0, 1.041, 2.082, 2.603, 3.123, 3.644, 4.164, 5.206], "energy_meV_per_cell": [103.57, 72.36, 0.0, 19.03, 32.76, 28.16, 20.14, 72.14], "spacing_A": [3.749, 3.435, 2.804, 2.974, 3.126, 3.133, 3.101, 3.452], "potential's_step_mV": [1367.3, 1321.2, 1209.7, 1242.9, 1278.0, 1288.0, 1287.6, 1329.3]}, "r²SCAN+rVV10_structure_in_the_first_hollow": {"cell_A": [[3.1233, -1.8033, 0.0], [3.1233, 1.8033, 0.0], [0.0, 0.0, 23.0]], "fractional_positions": {"S": "0.0000 0.0000 0.3271; 0.0000 0.0000 0.5609", "Pt": "0.3333 0.3333 0.3807; 0.3333 0.3333 0.6139", "Se": "0.6667 0.6667 0.4390; 0.6667 0.6667 0.6730"}}, "run_times": ["r²SCAN+rVV10 relaxation in VASP, 6 runs (3 to 6 atoms): 78 to 441 s each on 8 vCPUs (AMD EPYC).", "r²SCAN+rVV10 relaxation in VASP, 6 runs (6 atoms): 179 to 759 s each on 16 vCPUs (AMD EPYC).", "r²SCAN+rVV10 single point and bands in VASP, 2 runs (6 atoms): 95 to 96 s each on 16 vCPUs (AMD EPYC).", "r²SCAN+rVV10 single points in VASP, 2 runs (6 atoms): 504 to 629 s each on 8 vCPUs (AMD EPYC).", "rev-vdW-DF2 relaxation in VASP, 10 runs (3 to 6 atoms): 50 to 673 s each on 8 vCPUs (AMD EPYC, Intel Xeon).", "rev-vdW-DF2 single point and bands in VASP, 2 runs (6 atoms): 87 to 130 s each on 8 vCPUs (AMD EPYC).", "rev-vdW-DF2 single point and bands with spin–orbit coupling in VASP, 2 runs (6 atoms): 207 to 241 s each on 16 vCPUs (AMD EPYC).", "rev-vdW-DF2 single points in VASP, 2 runs (6 atoms): 290 to 358 s each on 8 vCPUs (AMD EPYC).", "optB86b-vdW relaxation in VASP, 10 runs (3 to 6 atoms): 41 to 383 s each on 8 vCPUs (AMD EPYC, Intel Xeon).", "optB86b-vdW single point and bands in VASP, 2 runs (6 atoms): 51 to 78 s each on 8 vCPUs (AMD EPYC, Intel Xeon).", "optB86b-vdW single points in VASP, 2 runs (6 atoms): 275 to 307 s each on 8 vCPUs (AMD EPYC).", "LDA relaxation in VASP, 10 runs (3 to 6 atoms): 28 to 707 s each on 8 vCPUs (AMD EPYC, Intel Xeon).", "LDA single point and bands in VASP, 2 runs (6 atoms): 51 to 87 s each on 8 vCPUs (AMD EPYC).", "LDA single points in VASP, 2 runs (6 atoms): 206 to 264 s each on 8 vCPUs (AMD EPYC).", "HSE06-D3(BJ) single point in VASP, 4 runs (6 atoms): 1,045 to 2,600 s each on 32 vCPUs (AMD EPYC, Intel Xeon).", "r²SCAN+rVV10 single points with spin in VASP, 2 runs (6 atoms): 389 to 435 s each on 8 vCPUs (AMD EPYC, Intel Xeon).", "r²SCAN+rVV10 single points of the layers, together and alone, in VASP, 2 runs (6 atoms): 139 to 154 s each on 8 vCPUs (AMD EPYC)."]}